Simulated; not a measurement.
{"material": "amorphous Si₇₅P₁₁Mg₈K₆ oxide", "nominal_atomic_percent": {"K": 2.08, "Mg": 2.77, "O": 65.34, "P": 3.81, "Si": 26.0}, "how_its_cells_were_made": "The learned potential PET-MAD-S 1.6 cooled 6 melts of about 100 atoms (starting temperature 4200 to 4500 K) at 93 to 99 K/ps, with its pressure corrected to DFT's, to 45% of their starting temperature, and then to 300 K in a few ps. VASP, in r²SCAN+rVV10 without spin, then relaxed each glass's atoms and volume at 0 K. Springs kept the hot anions from pairing. So fast a quench leaves more disorder than a real glass has, and the composition may really crystallise or unmix.", "cell": "Number 2 of 6. One cell's values scatter about the glass's.", "atoms_in_the_cell": {"K": 2, "Mg": 3, "O": 66, "P": 4, "Si": 26}, "structure": {"method": "A learned potential's quench, last relaxed in r²SCAN+rVV10 by our DFT code.", "cubic_cell_side_angstrom": 11.131, "positions_angstrom": {"K": [[2.77, 1.62, 6.96], [10.51, 7.54, 1.21]], "Mg": [[3.38, 4.88, 5.32], [3.24, 2.78, 2.99], [6.74, 0.38, 8.9]], "O": [[9.78, 8.63, 9.44], [10.6, 11.1, 9.35], [10.18, 7.9, 5.01], [0.26, 3.21, 10.18], [5.8, 7.8, 2.26], [7.62, 7.25, 8.98], [4.5, 3.46, 4.32], [3.23, 10.63, 0.85], [2.12, 4.5, 6.8], [3.38, 5.78, 0.6], [5.85, 8.66, 10.19], [5.0, 3.8, 11.09], [6.43, 10.69, 2.72], [9.86, 10.06, 0.51], [11.06, 5.67, 5.87], [9.02, 3.99, 9.82], [8.45, 2.59, 7.75], [8.13, 10.39, 4.78], [1.75, 10.75, 8.27], [10.71, 5.68, 10.54], [10.87, 1.38, 0.95], [4.26, 5.45, 9.17], [1.2, 5.96, 2.31], [6.27, 6.88, 4.44], [1.18, 9.8, 10.59], [4.6, 1.23, 10.56], [4.22, 9.11, 3.65], [2.34, 8.09, 1.18], [2.15, 1.24, 2.88], [0.73, 3.62, 1.46], [4.23, 7.4, 5.42], [0.28, 10.49, 2.55], [0.0, 3.06, 6.22], [8.47, 9.22, 7.25], [4.66, 8.12, 8.01], [7.4, 0.43, 6.89], [4.44, 0.41, 4.37], [3.75, 9.83, 6.21], [1.96, 10.42, 4.54], [10.89, 4.61, 8.26], [8.09, 6.35, 2.7], [6.5, 1.92, 3.66], [8.27, 8.9, 2.67], [7.03, 4.37, 4.06], [0.05, 1.19, 4.42], [3.68, 6.58, 3.09], [8.02, 10.59, 9.81], [5.08, 10.49, 8.72], [2.11, 4.12, 3.8], [6.82, 2.28, 9.74], [4.62, 1.45, 1.98], [5.96, 6.17, 10.93], [9.63, 6.92, 7.35], [4.89, 4.93, 6.56], [8.94, 2.16, 5.19], [2.61, 2.36, 0.72], [7.83, 7.72, 0.48], [8.96, 0.33, 2.5], [10.64, 3.81, 3.71], [6.48, 2.7, 6.06], [6.19, 9.18, 6.12], [4.63, 3.0, 8.55], [3.46, 8.88, 10.0], [6.7, 4.55, 8.53], [1.49, 1.13, 10.26], [8.63, 5.91, 5.34]], "P": [[10.56, 4.45, 9.77], [1.02, 11.0, 9.52], [4.76, 9.11, 9.2], [9.9, 6.71, 5.81]], "Si": [[7.96, 10.39, 3.17], [3.54, 10.19, 4.63], [5.2, 2.61, 10.02], [10.48, 2.59, 4.81], [7.5, 5.89, 4.15], [5.49, 0.78, 3.18], [4.71, 8.55, 6.42], [9.48, 10.11, 10.07], [0.84, 4.37, 2.85], [7.78, 3.43, 8.95], [2.65, 6.59, 1.83], [6.85, 7.38, 10.39], [10.28, 0.04, 1.6], [7.39, 7.69, 2.06], [0.56, 4.46, 6.82], [1.12, 0.3, 3.59], [3.61, 1.07, 0.73], [0.93, 2.38, 0.36], [2.56, 9.33, 0.17], [6.05, 3.21, 4.56], [7.55, 10.03, 6.22], [7.88, 1.97, 6.38], [4.58, 5.35, 10.75], [5.08, 4.55, 8.05], [8.86, 8.02, 8.26], [4.87, 7.56, 3.73]]}}, "density": {"method": "The volume that VASP's r²SCAN+rVV10 gave after the learned potential's quench.", "known_error": "It was 4% from the measured density (root mean square) in 45 oxide glasses and dense films.", "g_per_cm3": 2.48}, "thermal_conductivity": {"method": "Calculated by the harmonic theory of Allen and Feldman, in r²SCAN+rVV10 without spin, by our plane-wave PAW DFT code. That relaxed the cell's atoms again at its volume, to 0.003 eV/Å, and found its force constants by perturbation theory, at 500 eV and Γ. They were interpolated to 4×4×4 wavevectors, with the long-ranged forces of the Born charges. A mode's diffusivity sums its couplings to the others by the heat flux, and we gave that sum's delta function a Gaussian's standard deviation of 1.5 meV, which is four spacings of the lower half of the modes. The modes have Bose–Einstein statistics, and the structure is frozen at every temperature. Anharmonicity, the long free paths of sound waves, any electrons' heat and a film's interfaces are left out.", "known_error": "It usually reads low, and it failed its check on films. For about 55 bulk oxide glasses at room temperature, it gave a median 0.8 of the measured value, and 0.65 to 1.1 for eight in ten. About a quarter of those were measured as diffusivities, which we multiplied by our own heat capacities. For 19 oxide and nitride films the median was 0.8 too, but that range was 0.5 to 1.6, and it predicted the changes between one laboratory's films no better than assuming none. In–Zn and In–Ga–Zn oxides read 0.45 to 0.75, and no oxide of Hf or Zr could be checked. Other temperatures are nearly unchecked, and the cold values can be much lower still, as Si₃N₄'s was at 100 K.", "at_300_k_w_per_m_k": 0.844, "along_x_y_and_z_at_300_k_w_per_m_k": [0.792, 0.788, 0.951], "by_temperature_w_per_m_k": {"100 K": 0.415, "150 K": 0.577, "200 K": 0.693, "250 K": 0.779, "300 K": 0.844, "400 K": 0.934, "500 K": 0.991, "600 K": 1.03}}, "dielectric_response": {"method": "Perturbation theory in r²SCAN+rVV10 by our DFT code, on a shifted 2×2×2 mesh, with the ions' part from the harmonic modes at Γ. One soft mode can dominate that part in a cell.", "known_error": "These weren't themselves checked against measurements. In 356 oxide cells both constants were a median 2% above those of a method in VASP, whose static constant erred by about 25% against measured oxides. That one was 1.6 to 1.8 times too high for five of nine films with much La or Zr, and only 0.4 to 0.6 of the four highest measured constants, those of Nb₂O₅, SrTa₂O₆, LaLuO₃ and a bismuth borate.", "electronic_dielectric_constant": 2.31, "static_dielectric_constant": 5.52, "mean_born_charges_e": {"K": 1.24, "Mg": 2.04, "O": -1.62, "P": 3.48, "Si": 3.25}}, "run_times": ["r²SCAN+rVV10 relaxation, perturbation theory with a field and Allen–Feldman sums in our DFT code (101 atoms): 445 s on 16 vCPUs (AMD EPYC)."]}